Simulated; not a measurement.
{"formula": "RhSn2", "space_group": "I4/mcm", "property": "relaxed structure and ground state", "method": {"name": "r²SCAN+D3", "program": "dft", "in_general": "The crystal is relaxed with density functional theory in a plane-wave PAW code, using r²SCAN+D3, with spin. That is r²SCAN, a meta-GGA functional, with the D3(BJ) correction for dispersion forces. DFT starts from a learned potential's guess (PET-MAD or PET-OMat) where that lies near the starting structure, and from the starting structure too where the guess goes far. A few collinear magnetic orders are tried wherever a moment survives, and the relaxation keeps the starting symmetry unless such an order lowers it. All this is at 0 K, for perfectly ordered crystals, without zero-point energy, spin–orbit coupling or a Hubbard U. D3 adds an attraction between pairs of atoms, whose strength goes by their elements and their numbers of neighbours. It is used with Becke–Johnson damping and without its three-body term. D4 has one, but its pair terms differ too, since they depend on charges and have other fitted numbers. In the binding between layers, chains or molecules, that difference outweighed the triples in about half of 38 crystals that we compared. For some elements the pairs' strength can change abruptly with the number of neighbours, which put steps of up to 75 meV per atom in the energies of their measured crystals as we scaled the cells. Such steps turned up with Cr, Mn, Fe, Co, Ni, Ge, Mo, Tc, Ru, Pd, In, Sn, W, Re, Tl and Pb, though seldom with some of them.", "caveats": ["Grey tin, the reference for Sn, really lies about 0.02 eV per atom below white tin, the metal (Mehl et al., arXiv:2010.07168), and r²SCAN makes that 0.13. So a metal's formation energy can be about 0.1 eV too high for each Sn atom, as our fit to measured intermetallics also finds, with a wide scatter. That changes its energy above competing phases only as far as elemental Sn is one of those competing phases."]}, "notes": ["Grey tin, the reference for Sn, really lies about 0.02 eV per atom below white tin, the metal (Mehl et al., arXiv:2010.07168), and r²SCAN makes that 0.13. So a metal's formation energy can be about 0.1 eV too high for each Sn atom, as our fit to measured intermetallics also finds, with a wide scatter. That changes its energy above competing phases only as far as elemental Sn is one of those competing phases.", "The dispersion term of r²SCAN+D3 can change abruptly with an atom's number of neighbours. As we scaled measured crystals' cells, this put steps of up to 6 meV per atom in the energies of some with Sn. We didn't check this crystal or its elements' references for such a step. One could make its cell and energy wrong."], "values": {"volume_Å3_per_atom": 19.39, "density_g_per_cm3": 9.72, "formation_energy_eV_per_atom": -0.4, "band_gap_eV": 0.0, "magnetic_order": "none"}, "structure": {"cell": {"a": 6.402, "c": 5.675}, "sites": [["Rh", "4a", 0, 0, 0.25], ["Sn", "8h", 0.1619, 0.6619, 0]], "relaxed_in": "r²SCAN+D3", "starting_structure": "a measured one from the Crystallography Open Database", "before_relaxation": {"space_group": "I4/mcm", "cell": {"a": 6.41, "c": 5.656}, "sites": [["Rh", "4a", 0, 0, 0.25], ["Sn", "8h", 0.1605, 0.6605, 0]]}}, "measured": ["Measured at an unlisted temperature: a = 6.410 Å and c = 5.656 Å (Havinga et al., Journal of the Less-Common Metals 27, 169, 1972; COD 1523795). The relaxed volume is 0.1% larger. In the measured cell, the relaxed fractional coordinates put every atom within 0.02 Å of its measured place."], "notes_on_the_results": {"notes": ["Relaxed RhSn₂: space group I4/mcm, 6 atoms in the primitive cell, 19.39 Å³ per atom, 9.72 g/cm³", "Neighbours: Rh has 8 Sn at 2.79 Å and 2 Rh at 2.84 Å. Sn has 4 Rh at 2.79 Å and 11 Sn at 2.93 to 3.51 Å.", "Formation energy: −0.400 eV per atom, from fcc Rh (space group Fm-3m) and grey Sn (space group Fd-3m).", "Magnetism: no moments. No lower state came from starting with parallel spins.", "Band gap (r²SCAN+D3): none, so it is a metal. The density of states at the Fermi level, averaged over about 0.1 eV, is 0.38 per eV per atom."]}, "run_times": {"this_calculation": ["r²SCAN+D3 single point, 5 runs (6 atoms): from 4 s (256 k-points, light settings) to 12 s (256 k-points, spin-polarised, light settings) on 4 vCPUs, summing to 35 s.", "r²SCAN+D3 relaxation (6 atoms, 7×7×7 k-mesh, 5 steps): 8 s on 4 vCPUs (AMD EPYC).", "r²SCAN+D3 relaxation (6 atoms, 9×9×9 k-mesh, 4 steps): 8 s on 16 vCPUs (Intel Xeon).", "r²SCAN+D3 single point with band energies (6 atoms, 360 k-points, bands at 163 k-points): 14 s on 4 vCPUs (AMD EPYC).", "s-dftd3, D3 dispersion energies at several volumes (6 atoms): 1 s on 4 vCPUs (Intel Xeon).", "Together these used 6.0 vCPU-minutes."]}}